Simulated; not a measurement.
{"material": "amorphous Si₉₅Ba₅ oxynitride with 19% N", "nominal_atomic_percent": {"Ba": 1.8, "N": 12.17, "O": 51.87, "Si": 34.16}, "how_its_cells_were_made": "The learned potential PET-MAD-S 1.6 cooled 6 melts of about 99 atoms (starting temperature 4000 to 4500 K) at 89 to 99 K/ps, with its pressure corrected to DFT's, to 45% of their starting temperature, and then to 300 K in a few ps. VASP, in r²SCAN+rVV10 without spin, then relaxed each glass's atoms and volume at 0 K. Springs kept the hot anions from pairing. So fast a quench leaves more disorder than a real glass has, and the composition may really crystallise or unmix.", "cell": "Number 2 of 6. One cell's values scatter about the glass's.", "atoms_in_the_cell": {"Ba": 2, "N": 12, "O": 52, "Si": 34}, "structure": {"method": "A learned potential's quench, last relaxed in r²SCAN+rVV10 by our DFT code.", "cubic_cell_side_angstrom": 11.234, "positions_angstrom": {"Ba": [[3.16, 0.44, 6.87], [7.79, 0.21, 0.08]], "N": [[9.2, 8.4, 2.5], [1.16, 8.67, 10.63], [10.35, 10.08, 0.59], [2.49, 4.23, 1.92], [10.82, 10.59, 3.4], [0.36, 4.91, 2.82], [1.38, 10.31, 8.24], [1.96, 10.1, 1.97], [2.63, 6.14, 3.99], [5.33, 4.25, 1.52], [0.66, 1.84, 2.7], [1.69, 5.56, 6.54]], "O": [[3.53, 8.72, 3.7], [9.17, 1.12, 5.0], [9.17, 0.92, 2.42], [10.39, 1.71, 0.36], [0.8, 2.91, 9.97], [1.37, 5.36, 9.4], [4.21, 7.4, 5.84], [4.02, 4.11, 10.59], [4.15, 4.82, 5.85], [10.78, 7.19, 6.05], [2.4, 0.06, 4.01], [4.08, 10.95, 11.05], [9.63, 3.4, 2.1], [6.68, 8.69, 3.7], [6.16, 6.36, 7.12], [10.2, 9.4, 9.17], [1.61, 7.21, 1.7], [3.57, 8.54, 0.63], [5.26, 6.49, 10.99], [7.46, 1.99, 9.81], [8.65, 7.04, 7.4], [6.88, 8.98, 7.19], [1.38, 7.63, 8.09], [7.4, 7.56, 0.73], [9.49, 4.86, 6.21], [4.83, 10.65, 2.92], [1.79, 8.22, 5.55], [9.9, 7.55, 11.12], [5.8, 9.11, 10.68], [2.06, 3.52, 4.53], [3.49, 1.71, 9.57], [8.8, 9.77, 4.7], [7.32, 11.18, 3.32], [10.26, 4.4, 8.73], [6.75, 4.51, 10.31], [5.22, 10.97, 7.91], [9.57, 2.34, 7.19], [8.51, 7.02, 4.78], [7.77, 4.01, 7.99], [10.71, 0.7, 9.32], [2.84, 3.67, 8.12], [3.78, 6.05, 8.17], [1.58, 0.7, 11.03], [7.14, 7.41, 9.34], [5.74, 10.56, 5.4], [9.15, 5.86, 1.76], [10.24, 11.02, 7.0], [3.48, 8.94, 9.28], [5.4, 3.2, 8.51], [10.87, 4.79, 0.12], [3.59, 1.99, 0.99], [7.67, 0.31, 7.02]], "Si": [[1.06, 0.09, 2.99], [6.13, 10.24, 3.85], [2.62, 4.91, 5.22], [6.4, 7.59, 10.72], [3.06, 7.62, 4.73], [10.3, 1.96, 1.95], [9.34, 6.48, 6.07], [6.91, 3.33, 9.18], [5.53, 4.91, 0.03], [11.0, 10.63, 8.37], [4.21, 9.4, 10.64], [2.35, 5.24, 8.11], [1.85, 8.92, 9.03], [10.28, 9.64, 2.14], [8.93, 7.33, 1.16], [1.36, 3.43, 3.01], [3.28, 10.18, 3.09], [8.95, 0.02, 3.85], [6.38, 10.52, 6.95], [1.98, 8.64, 0.92], [0.16, 4.4, 9.88], [3.15, 1.02, 11.0], [0.27, 1.47, 10.46], [1.84, 5.8, 2.5], [9.29, 3.89, 7.52], [9.12, 0.89, 6.6], [10.33, 4.79, 1.67], [3.96, 3.2, 9.18], [8.28, 8.42, 3.98], [1.05, 7.19, 6.57], [4.63, 6.13, 6.76], [3.88, 3.6, 1.2], [7.16, 7.49, 7.74], [10.68, 8.92, 10.66]]}}, "density": {"method": "The volume that VASP's r²SCAN+rVV10 gave after the learned potential's quench.", "known_error": "It was 4% from the measured density (root mean square) in 45 oxide glasses and dense films.", "g_per_cm3": 2.61}, "thermal_conductivity": {"method": "Calculated by the harmonic theory of Allen and Feldman, in r²SCAN+rVV10 without spin, by our plane-wave PAW DFT code. That relaxed the cell's atoms again at its volume, to 0.003 eV/Å, and found its force constants by perturbation theory, at 500 eV and Γ. They were interpolated to 4×4×4 wavevectors, with the long-ranged forces of the Born charges. A mode's diffusivity sums its couplings to the others by the heat flux, and we gave that sum's delta function a Gaussian's standard deviation of 1.5 meV, which is four spacings of the lower half of the modes. The modes have Bose–Einstein statistics, and the structure is frozen at every temperature. Anharmonicity, the long free paths of sound waves, any electrons' heat and a film's interfaces are left out.", "known_error": "It usually reads low, and it failed its check on films. For about 55 bulk oxide glasses at room temperature, it gave a median 0.8 of the measured value, and 0.65 to 1.1 for eight in ten. About a quarter of those were measured as diffusivities, which we multiplied by our own heat capacities. For 19 oxide and nitride films the median was 0.8 too, but that range was 0.5 to 1.6, and it predicted the changes between one laboratory's films no better than assuming none. In–Zn and In–Ga–Zn oxides read 0.45 to 0.75, and no oxide of Hf or Zr could be checked. Other temperatures are nearly unchecked, and the cold values can be much lower still, as Si₃N₄'s was at 100 K.", "at_300_k_w_per_m_k": 0.85, "along_x_y_and_z_at_300_k_w_per_m_k": [0.886, 0.861, 0.803], "by_temperature_w_per_m_k": {"100 K": 0.389, "150 K": 0.564, "200 K": 0.689, "250 K": 0.781, "300 K": 0.85, "400 K": 0.945, "500 K": 1.0, "600 K": 1.04}}, "dielectric_response": {"method": "Perturbation theory in r²SCAN+rVV10 by our DFT code, on a shifted 2×2×2 mesh, with the ions' part from the harmonic modes at Γ. One soft mode can dominate that part in a cell.", "known_error": "These weren't themselves checked against measurements. In 356 oxide cells both constants were a median 2% above those of a method in VASP, whose static constant erred by about 25% against measured oxides. That one was 1.6 to 1.8 times too high for five of nine films with much La or Zr, and only 0.4 to 0.6 of the four highest measured constants, those of Nb₂O₅, SrTa₂O₆, LaLuO₃ and a bismuth borate.", "electronic_dielectric_constant": 2.51, "static_dielectric_constant": 5.71, "mean_born_charges_e": {"Ba": 2.59, "N": -1.95, "O": -1.7, "Si": 3.13}}, "run_times": ["r²SCAN+rVV10 relaxation, perturbation theory with a field and Allen–Feldman sums in our DFT code (100 atoms): 398 s on 16 vCPUs (AMD EPYC)."]}